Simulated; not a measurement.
{"formula": "AgInSe2", "space_group": "I-42d", "property": "the band gap in LAK, TASK, mTASK or HLE17, semilocal stand-ins for a hybrid", "method": {"name": "a meta-GGA made for gaps, starting from the crystal as relaxed in r²SCAN+rVV10", "program": "VASP 6.6.1", "settings": {"functional": "TASK"}, "run_in": "TASK", "in_general": "Each meta-GGA is self-consistent on the ground state's structure and magnetic order, without spin–orbit coupling. In our tests against measured gaps, mean errors for s–p semiconductors and wide-gap insulators were: TASK +0.1 and −0.5 eV, mTASK +0.4 and +0.5, LAK −0.2 and −2.4, HLE17 −0.3 and −1.7, and r²SCAN −0.6 and −2.5. All were low for oxides with empty d shells, and TASK averaged −0.7 in oxides and fluorides. VASP gives the levels, and our own scripts find the band edges. Any check in GPAW calls Libxc through a wrapper of our own for LAK and HLE17, and makes some of its PAW files afresh."}, "structure": {"cell": {"a": 6.124, "c": 11.774}, "sites": [["Ag", "4a", 0, 0, 0], ["In", "4b", 0, 0, 0.5], ["Se", "8d", 0.2556, 0.25, 0.125]], "relaxed_in": "r²SCAN+rVV10", "starting_structure": "a measured one from the Crystallography Open Database"}, "values": {"band_gap_in_TASK_in_eV": 1.08, "excess_of_the_least_direct_gap_over_the_band_gap_in_TASK_in_eV": 0}, "notes_on_the_results": {"notes": ["Band gap in TASK, by VASP, on the structure that r²SCAN+rVV10 gave: 1.08 eV, direct, at Γ.", "Band gap in r²SCAN+rVV10 itself, by our DFT code in the ground state: 0.36 eV, direct, at Γ."]}, "run_times": {"this_calculation": ["VASP, TASK ground state and band-edge search (8 atoms, 5×5×5 k-mesh): 4.2 min on 16 vCPUs (AMD EPYC)."]}}